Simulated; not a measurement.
{"formula": "C14H15NO", "space_group": "P-1", "property": "refractive index and optical absorption", "method": {"name": "r²SCAN+rVV10 by independent particles, moved to HSE06's gap, without excitons, local fields, phonons or spin–orbit coupling", "program": "dft", "known_error": "In our tests on three crystals of molecules or rare-gas atoms the refractive index was 6 to 9% too high, partly because their relaxed cells are denser than the measured ones."}, "notes": ["Local fields, which are strong in a molecule or a molecular ion, would lower the index most along its bonds, and can halve the birefringence, though they hardly changed a carbonate's.", "The onsets rest on HSE06's gap, which is too narrow in such crystals, and leave out excitons, which lower a real edge and so take back much of that error, or reverse it. In our two tests, that gap lay 0.3 and 0.4 eV above the measured edge of absorption.", "Coordinates of k are in the reciprocal axes of the conventional cell.", "The remaining notes are on the crystal's structure and ground state.", "In a crystal of molecules, the gap in r²SCAN+rVV10 was typically 35 to 45% narrower than by G₀W₀ in our tests."], "values": {"refractive_index_at_long_wavelengths": 1.73, "electronic_permittivity": 3.01, "refractive_index_at_589_nm": 1.77, "refractive_index_at_589_nm_by_polarisation": {"at 33° from c": 1.62, "at 43° from a": 1.79, "at 38° from b": 1.87}, "birefringence_at_long_wavelengths": 0.229, "birefringence_at_589_nm": 0.25, "abbe_number": 31, "onset_of_direct_absorption_at_1_per_μm_eV": 4.77, "onset_above_band_gap_eV": 0.11, "onset_of_direct_absorption_at_10_per_μm_eV": 5.6, "direct_absorption_at_589_nm_per_μm": 0, "efficiency_of_an_ideal_solar_cell_0.5_μm_thick_by_direct_absorption_percent": 0.0}, "structure": {"cell": {"a": 6.36, "b": 8.991, "c": 9.606, "alpha": 96.25, "beta": 92.09, "gamma": 102.97}, "sites": [["C", "2i", 0.0004, 0.2192, 0.2499], ["C", "2i", 0.0023, 0.6341, 0.6878], ["C", "2i", 0.1901, 0.474, 0.3512], ["C", "2i", 0.1966, 0.1793, 0.2242], ["C", "2i", 0.1989, 0.0216, 0.1535], ["C", "2i", 0.2207, 0.4193, 0.9412], ["C", "2i", 0.2399, 0.1892, 0.6123], ["C", "2i", 0.2745, 0.3088, 0.8311], ["C", "2i", 0.3859, 0.4343, 0.3277], ["C", "2i", 0.3885, 0.2885, 0.2636], ["C", "2i", 0.3968, 0.1419, 0.6822], ["C", "2i", 0.4176, 0.2175, 0.8219], ["C", "2i", 0.4104, 0.8308, 0.097], ["C", "2i", 0.4449, 0.9582, 0.3313], ["H", "2i", 0.0509, 0.3872, 0.9646], ["H", "2i", 0.0562, 0.938, 0.182], ["H", "2i", 0.1505, 0.8657, 0.7784], ["H", "2i", 0.1544, 0.6028, 0.668], ["H", "2i", 0.1813, 0.0216, 0.0393], ["H", "2i", 0.1865, 0.5879, 0.3999], ["H", "2i", 0.1659, 0.1672, 0.5071], ["H", "2i", 0.2498, 0.5347, 0.9084], ["H", "2i", 0.256, 0.744, 0.0941], ["H", "2i", 0.3184, 0.4239, 0.0377], ["H", "2i", 0.2975, 0.9007, 0.3796], ["H", "2i", 0.4439, 0.8528, -0.0106], ["H", "2i", 0.4596, 0.7431, 0.7562], ["H", "2i", 0.4935, 0.9294, 0.6081], ["H", "2i", 0.4638, 0.483, 0.6398], ["O", "2i", 0.1631, 0.2917, 0.7023], ["N", "2i", 0.3983, 0.9751, 0.1828]], "relaxed_in": "r²SCAN+rVV10", "starting_structure": "a measured one from the Crystallography Open Database"}, "ground_state": {"method": "r²SCAN+rVV10", "program": "dft", "energy_above_hull_meV_per_atom": 199, "magnetic_order": "none"}, "notes_on_the_results": {"notes": ["Every transition is moved up by 1.01 eV, which makes the least direct gap 4.72 eV, as in HSE06. The band gap in HSE06 is 4.66 eV, and without phonons nothing is absorbed between the two.", "The transition across r²SCAN+rVV10's least direct gap, at a point near k = (0, 0.17, 0), is weak: its Kane energy 2|p|²/m is 0.06 eV, as a mean over polarisations. The first transition at that point whose mean Kane energy is 1 eV or more lies 1.22 eV higher.", "Some polarisation reaches 1 per μm at 4.72 eV, and at 4.96 eV all of them do, a spread of 0.25 eV. The first polarisation lies at 46° from b and the last at 38° from c, 68° apart.", "Up to 12 eV, the mean ε₂, smoothed by 0.1 eV, has peaks of 5.2 at 6.2 eV, 3.2 at 7.2 eV and 1.1 at 8.6 eV."]}, "run_times": {"this_property": ["HSE06 single point with band energies (62 atoms, 12 k-points, bands at 8 k-points): 37 s on 16 vCPUs (AMD EPYC).", "r²SCAN+rVV10 single point with independent-particle optics (62 atoms, 40 k-points, 220 bands, k·p interpolation between the k-points): 37 s on 16 vCPUs (AMD EPYC).", "r²SCAN+rVV10 single point with independent-particle optics (62 atoms, 40 k-points, 1 k-point for the optics, 90 empty bands): 30 s on 16 vCPUs (AMD EPYC).", "Together these used 28 vCPU-minutes."]}}